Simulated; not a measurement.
{"formula": "FrRb4I5", "space_group": "R-3m", "property": "electric field gradients and quadrupole couplings", "method": {"name": "r²SCAN+rVV10", "program": "dft", "known_error": "In our tests on 74 crystals, 83 quadrupole couplings of various elements lay typically 10% from the measured ones, and within 25% four times in five, though small ones can be far off."}, "notes": ["The gradients are for atoms at rest. Vzz is the tensor's principal value of largest size. A coupling is the size of eQVzz/h, for the isotope's tabulated quadrupole moment Q (Stone, IAEA, INDC(NDS)-0833, 2021). A site's number counts its element's sites in the structure's order.", "Spin–orbit coupling is left out, which can move the gradients at and beside I. In our tests it moved some heavy elements' by next to nothing, and Bi's in Bi₂Se₃ by over half.", "We haven't compared a gradient at Fr with measurement, so the known error doesn't cover it.", "The remaining notes are on the crystal's structure and ground state.", "Nearly all the compounds of Fr from which the hull is built are copies of like elements' compounds, so a missing competing phase is likelier than usual.", "The gap of a halide in r²SCAN+rVV10 is typically 25 to 35% too narrow, by our tests.", "With spin–orbit coupling a gap in r²SCAN+rVV10 is usually too narrow, so it needn't be nearer the real one than the gap without."], "structure": {"cell": {"a": 5.22, "c": 64.474}, "sites": [["Fr", "3a", 0, 0, 0], ["Rb", "6c", 0, 0, 0.1989], ["Rb", "6c", 0, 0, 0.4033], ["I", "3b", 0, 0, 0.5], ["I", "6c", 0, 0, 0.1022], ["I", "6c", 0, 0, 0.2955]], "relaxed_in": "r²SCAN+rVV10", "starting_structure": "a guess, made by putting other elements into another crystal's structure, with its cell estimated from like compounds, by learned potentials and a fit to DFT's volumes"}, "values": {"sites": {"Fr": {"Vzz_1e21_V_per_m2": -8.77, "asymmetry": 0.0}, "Rb1": {"Vzz_1e21_V_per_m2": 0.31, "asymmetry": 0.0, "isotope": "87Rb", "quadrupole_coupling_size_MHz": 0.998, "highest_NQR_line_MHz": 0.499}, "Rb2": {"Vzz_1e21_V_per_m2": 0.29, "asymmetry": 0.0, "isotope": "87Rb", "quadrupole_coupling_size_MHz": 0.946, "highest_NQR_line_MHz": 0.473}, "I1": {"Vzz_1e21_V_per_m2": -0.7, "asymmetry": 0.0, "Vzz_axis": "along c", "isotope": "127I", "quadrupole_coupling_size_MHz": 11.6, "highest_NQR_line_MHz": 3.47}, "I2": {"Vzz_1e21_V_per_m2": -0.74, "asymmetry": 0.0, "Vzz_axis": "along c", "isotope": "127I", "quadrupole_coupling_size_MHz": 12.4, "highest_NQR_line_MHz": 3.71}, "I3": {"Vzz_1e21_V_per_m2": 1.14, "asymmetry": 0.0, "Vzz_axis": "along c", "isotope": "127I", "quadrupole_coupling_size_MHz": 18.9, "highest_NQR_line_MHz": 5.68}}}, "ground_state": {"method": "r²SCAN+rVV10", "program": "dft", "energy_above_hull_meV_per_atom": 13, "magnetic_order": "none"}, "notes_on_the_results": {"notes": ["By Löwdin's projections, I1's p orbital along the axis of Vzz holds 1.92 electrons, and the two across it 1.92 each on average; I2's p orbital along the axis of Vzz holds 1.92 electrons, and the two across it 1.92 each on average; I3's p orbital along the axis of Vzz holds 1.91 electrons, and the two across it 1.92 each on average. These counts move charge from anions to cations, so they compare only between sites with like neighbours, and to about 0.03 electron. In our tests an imbalance of under 0.2 electron followed the gradient poorly."]}, "run_times": {"this_property": ["r²SCAN+rVV10 single point with electric field gradients (10 atoms, 100 k-points): 51 s on 4 vCPUs (Intel Xeon).", "r²SCAN+rVV10 single point (10 atoms, 100 k-points): 81 s on 4 vCPUs (Intel Xeon).", "Together these used 8.8 vCPU-minutes."]}}